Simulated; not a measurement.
{"formula": "Sr2MgAg3Zn4", "space_group": "P-4m2", "property": "Bader charges", "method": {"name": "r²SCAN, with Bader's analysis of the density", "program": "our DFT code", "known_error": "In our tests on over 100 crystals, our DFT code's and VASP's mean charges of an element differed by 0.01 e in the median, and by about 0.3 e at most, in perchlorates, where our DFT code's match a calculation with all the electrons."}, "notes": ["Sites are numbered by element in the order of the structure's list, and are given only where an element's atoms differ by 0.05 e or more.", "A Bader charge is not an oxidation state: in a salt it's usually smaller, and in an alloy it also counts how the atoms share the space.", "Our own script averages the atoms' charges, and gives any maximum of the density on a bond between two like atoms of a non-metal or metalloid to those atoms.", "Electrons between the atoms, as in an electride, count as an atom's unless the density has a maximum there."], "values": {"mean_charges_e": {"Sr": 1.38, "Mg": 1.35, "Ag": -0.85, "Zn": -0.39}, "charges_of_unlike_sites_e": {"Ag1": -0.95, "Ag2": -0.8, "Zn1": 0.01, "Zn2": 0.02, "Zn3": -0.8}, "mean_basin_volumes_Å3": {"Sr": 20.1, "Mg": 8.9, "Ag": 27.1, "Zn": 22.5}}, "structure": {"cell": {"a": 4.342, "c": 11.691}, "sites": [["Sr", "2g", 0, 0.5, 0.2585], ["Mg", "1a", 0, 0, 0], ["Ag", "1b", 0.5, 0.5, 0], ["Ag", "2g", 0, 0.5, 0.63], ["Zn", "1c", 0.5, 0.5, 0.5], ["Zn", "1d", 0, 0, 0.5], ["Zn", "2g", 0, 0.5, 0.856]], "relaxed_in": "r²SCAN", "starting_structure": "a calculated one from the Alexandria database"}, "ground_state": {"method": "r²SCAN", "program": "our DFT code", "energy_above_hull_meV_per_atom": 65, "magnetic_order": "none"}, "run_times": {"this_property": ["Our DFT code, r²SCAN single point with Bader charges (10 atoms, 384 k-points): 32 s on 4 vCPUs (AMD EPYC)."]}}